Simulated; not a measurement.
{"fragment": "SiCl3CH3", "formula": "SiCH3Cl3", "face": "PtSi(011)", "about": "Part of a network of reactions for the thermal atomic layer deposition of PtSi on itself. The slab was cut from the crystal at rev-vdW-DF2's lattice (a = 5.657, b = 3.626, c = 5.967 Å), and is 8.2 Å thick, with its lowest 50% of atoms held and Si outermost. In rev-vdW-DF2 it had the lowest surface energy of 37 endings of 9 low-index faces that aren't polar, each in its smallest cell, at chemical potentials midway between those of the film's equilibria with its two neighbouring solids. In rev-vdW-DF2's tests of this slab with Cl, CO and an adatom, a finer k-mesh than the energies' moved an energy of adsorption by up to 0.02 eV (1.4%), and more held layers by 0.11 eV (9.7%), where the percentages are of those energies' mean size.", "method": "Plane-wave PAW DFT. rev-vdW-DF2 made the structures and vibrations, from starts that learned potentials proposed, and r²SCAN+rVV10, optB88-vdW and RPBE are single points on those structures. optB88-vdW is close kin to rev-vdW-DF2, so their agreement shows little, and RPBE has no dispersion, so it binds large fragments too weakly. A star marks what is adsorbed. Each fragment is alone in its cell on a clean face, where a film that grows is crowded and rough. Energies are electronic, with no zero-point energy unless they say so. The slab is Pt48Si48, with its lowest 48 atoms held, in a cell of 1.58 nm² by 27.5 Å, with a dipole correction. Its k-mesh is 2×2 shifted for structures and 2×2 shifted for energies, which are extrapolated from a Gaussian smearing of 0.2 eV. Each energy had a search for lower electronic states. rev-vdW-DF2's also tested for a magnet, and the other methods have spin only where it found one. Free molecules and solids were relaxed in rev-vdW-DF2 too, in cells and meshes of their own, and each method has one cutoff for them and the slab. Atoms count as bonded within 1.22 times the sum of their covalent radii plus 0.1 Å, and hollows of different stacking aren't told apart. Wavenumbers are with the slab held still, so by the reduced mass the stretch of a bond to one of its atoms is too low, by up to about half where that atom is much the lighter.", "search": "The learned potential PET-MAD relaxed 112 starts, which were made by bringing the free molecule down onto the face, so a form that lies behind a barrier isn't among them. It then tried 96 changes to the lowest. Another learned potential relaxed 144 more starts. DFT relaxed 5 of the proposed structures.", "known_errors": ["Against 9 binding energies of H, O and small molecules on Ru, Rh and Ir, derived from measurements, the mean absolute error was 0.33 eV (29% of the mean size) in rev-vdW-DF2, 0.49 (43%) in r²SCAN+rVV10, 0.33 (29%) in optB88-vdW and 0.29 (25%) in RPBE. In rev-vdW-DF2, all of them were too strong. RPBE's error is mostly that of NH₃ and two alkanes, which it binds too weakly or not at all. In rev-vdW-DF2, 7 differences between them of over 0.2 eV (0.61 on average) were 25% off, and 100% had the right sign. So rev-vdW-DF2 missed our pass mark (0.2 eV and 25%, with differences under 50% off and 85% right in sign). Trends between faces are barely tested. No measured case had a halogen, a precursor or a large ligand, or was on Mo or a compound.", "A random 75 early fragments were searched again, about three times as hard and from another seed. In rev-vdW-DF2 that found a state over 0.1 eV lower (3% of a mean formation energy) in 6 of them, by at most 0.8 eV. The larger ones among them had had about 50 to 65 starts on PET-MAD, where later ones have 112."], "adsorption_energy_eV": {"reaction": "SiCl3CH3(g) → SiCl3CH3*", "rev-vdW-DF2": -0.41, "r²SCAN+rVV10": -0.45, "optB88-vdW": -0.53, "RPBE": 0.22, "range": "0.75 eV, 186% of their mean size (0.12 eV without RPBE)", "signs": "differ, but only by RPBE's"}, "formation_energy_eV": {"reaction": "CH4(g) + SiH4(g) + 3 HCl(g) → SiCl3CH3* + 4 H2(g)", "rev-vdW-DF2": -2.79, "r²SCAN+rVV10": -2.94, "optB88-vdW": -2.99, "RPBE": -1.74, "range": "1.25 eV, 48% of their mean size (0.20 eV without RPBE)", "signs": "agree"}, "desorption": {"about": "Whole, by detailed balance with an ideal gas, assuming that every collision sticks with no barrier, on 15 sites a nm². It may react sooner. The adsorbate's atoms vibrate harmonically on a rigid slab, with imaginary modes and those under 50 cm⁻¹ raised to that, which understates the entropy of what is loosely bound.", "°C": [200, 300, 400], "rev-vdW-DF2_zero_point_change_on_adsorbing_eV": 0.01, "free_energy_of_adsorption_at_10_Pa_eV": {"rev-vdW-DF2": [0.8, 1.04, 1.27], "r²SCAN+rVV10": [0.76, 1.0, 1.23], "optB88-vdW": [0.68, 0.92, 1.15]}, "log10_rate_constant_per_s": {"rev-vdW-DF2": [12.4, 12.9, 13.3], "r²SCAN+rVV10": [11.9, 12.5, 13.0], "optB88-vdW": [11.1, 11.8, 12.4], "range": [1.3, 1.1, 0.9]}, "unbound_at_this_structure_or_too_weakly_bound_for_a_rate_in": ["RPBE"]}, "in_rev-vdW-DF2": {"bonded": "no bond to the slab", "bonds_to_the_slab_Å": "none, and the nearest contact is 3.23 Å", "own_bonds_Å": {"C1–H2": 1.1, "C1–H3": 1.1, "C1–H4": 1.1, "C1–Si5": 1.85, "Si5–Cl6": 2.06, "Si5–Cl7": 2.06, "Si5–Cl8": 2.05}, "bader_charge_e": -0.04, "bader_charges_e": {"C1": -0.76, "H2": 0.04, "H3": 0.04, "H4": 0.04, "Si5": 2.83, "Cl6": -0.74, "Cl7": -0.75, "Cl8": -0.74}, "work_function_eV": {"clean": 5.07, "with_it": 5.13}, "largest_move_of_a_slab_atom_Å": 0.01, "wavenumbers_cm-1": "2i 15 21 30 38 39 148 151 173 209 209 220 422 536 553 736 789 794 1241 1390 1392 2939 3020 3032", "poses_and_their_eV_above_it_on_the_structures_mesh": [["no bond to the slab", 0.0], ["no bond to the slab", 0.03]], "structure_Å": "C1 0.00 0.00 2.95; H2 0.33 0.94 3.41; H3 0.75 -0.78 3.16; H4 -0.07 0.14 1.86; Si5 -1.64 -0.50 3.63; Cl6 -3.05 0.97 3.30; Cl7 -2.31 -2.23 2.74; Cl8 -1.54 -0.82 5.66"}, "run_times": ["a search for a fragment's poses with the learned potential PET-MAD (104 atoms): 552 s on 16 vCPUs (AMD EPYC).", "relaxations with a learned potential, and not DFT (104 atoms): 16 s on one shared H100.", "rev-vdW-DF2 relaxation of a slab, 6 runs (96 to 104 atoms): 43 to 730 s each on 16 vCPUs (AMD EPYC, Intel Xeon).", "rev-vdW-DF2 single point on a slab, with a search for lower electronic states, 3 runs (96 to 104 atoms): 36 to 480 s each on 16 vCPUs (AMD EPYC, Intel Xeon).", "r²SCAN+rVV10 single point on a slab, with a search for lower electronic states, 2 runs (96 to 104 atoms): 139 to 248 s each on 16 vCPUs (AMD EPYC, Intel Xeon).", "optB88-vdW single point on a slab, with a search for lower electronic states, 2 runs (96 to 104 atoms): 39 to 73 s each on 16 vCPUs (AMD EPYC, Intel Xeon).", "RPBE single point on a slab, with a search for lower electronic states, 2 runs (96 to 104 atoms): 25 to 59 s each on 16 vCPUs (AMD EPYC, Intel Xeon).", "rev-vdW-DF2 force constants of an adsorbate by finite differences in the DFT code, 2 runs (104 atoms): 484 to 1,495 s each on 16 vCPUs (AMD EPYC, Intel Xeon)."]}